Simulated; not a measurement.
{"formula": "Ba2Y2CuPtO8", "space_group": "Pnma", "property": "lattice thermal conductivity", "of": {"temperature_K": 300}, "method": {"name": "the phonons' Boltzmann equation with three-phonon, four-phonon and isotope scattering but none by spins, and wave-like tunnelling between branches, on forces from r²SCAN", "program": "The DFT code, phono3py 4.13 and FourPhonon 1.3, with our own scripts for the force constants", "known_error": "Our test against measurement left out runs that failed such a check."}, "notes": ["An element's sites are numbered in the order in which the structure lists them.", "Wavevectors q are in the reciprocal axes of the conventional cell.", "The values leave out spin–orbit coupling.", "The remaining notes are on the crystal's structure and ground state.", "r²SCAN can choose the wrong magnetic order, or give one to a crystal that really has none."], "caution": "Some of these results are doubtful; see the notes after them.", "values": {"conductivity_W_per_m_K": null}, "structure": {"cell": {"a": 13.211, "b": 5.681, "c": 10.332}, "sites": [["Ba", "4c", 0.0767, 0.25, 0.0902], ["Ba", "4c", 0.293, 0.25, 0.8118], ["Y", "4c", 0.0834, 0.25, 0.4847], ["Y", "4c", 0.3576, 0.25, 0.187], ["Cu", "4c", 0.0397, 0.25, 0.7668], ["Pt", "4c", 0.3066, 0.25, 0.4663], ["O", "4c", 0.2045, 0.25, 0.3138], ["O", "4c", 0.4118, 0.25, 0.6077], ["O", "8d", 0.0074, 0.0083, 0.6371], ["O", "8d", 0.1134, 0.5061, 0.8617], ["O", "8d", 0.2182, 0.0098, 0.5556]], "relaxed_in": "r²SCAN", "starting_structure": "a measured one from the Crystallography Open Database"}, "ground_state": {"method": "r²SCAN", "program": "dft", "energy_above_hull_meV_per_atom": 0, "magnetic_order": "antiferromagnetic", "kind_of_order_is_decided_in_this_method": false}, "notes_on_the_results": {"notes": ["The conductivity isn't settled, since the mesh of phonons is too coarse for it.", "The solution itself came to 2.94 W/(m K), as a mean over directions. That and the figures below may be far off, and count as no values. The force constants were fitted to the forces in 18 randomly displaced supercells, with Born charges found by perturbation theory with PBEsol+U, on the crystal as relaxed in that, with a U of 7 eV on Cu.", "By direction, the solution came to 2.90 W/(m K) along a, 3.66 along b and 2.25 along c.", "The forces are those of the antiferromagnetic state that was calculated, at 0 K. Its spins then have less symmetry than the crystal, so the fit averages the force constants over their domains, and misses the harmonic forces by 0.3%. Heat that the spins carry is left out, and so is their scattering of phonons. That scattering would lower the lattice's part, above all where the spins are disordered. In our test at 300 K, MnF₂, MnO and MnTe, and NiO and Fe₂O₃ with a U, came out at 0.7 to 1.4 times their measured conductivities, but Cr₂O₃ at 3.4 times.", "The heat capacity is 2.48 MJ/(m³ K). In displacements as large as classical thermal motion's, the cubic forces are 17% of the harmonic ones. The strongest bonds set that figure, which says little of a loosely held atom. Over all the modes, most of which carry little heat, the phonons' widths are on average 2.3% of their frequencies. Four-phonon collisions make 6% of the scattering of those that carry the heat.", "Half of the heat is carried by phonons below 47 cm⁻¹, and nine tenths below 139, in a spectrum that reaches 678. Half is carried by free paths of over 42 nm, in modes that hold 0.50% of the heat capacity. Half is carried by phonons that are faster than 2.6 km/s, and half by those that live longer than 15 ps. These medians follow whichever modes still carry the heat, so more scattering can raise them.", "By frequency, in steps of 50 cm⁻¹ from zero, the shares of the heat are 59, 27, 5, 2, 1 and 1%, with 5% above 300. By branch, counted from the lowest at each wavevector, the first 6 carry 25, 24, 19, 3, 7 and 1%, and the other 162 together 21%.", "These are the 8 modes with the largest shares of the heat on this mesh of 63 wavevectors, each with its number of equivalent wavevectors, its frequency, speed and lifetime, and their joint share: branch 3 at q = (1/3, 0, 0), ×2, 44 cm⁻¹, 4.9 km/s, 36 ps, 10.1%; branch 3 at q = (0, 1/7, 0), ×2, 49 cm⁻¹, 5.3 km/s, 18 ps, 5.3%; branch 1 at q = (1/3, 0, 1/3), ×4, 38 cm⁻¹, 2.6 km/s, 27 ps, 4.5%; branch 1 at q = (1/3, 1/7, 1/3), ×8, 44 cm⁻¹, 2.5 km/s, 16 ps, 4.3%; branch 5 at q = (1/3, 1/7, 0), ×4, 62 cm⁻¹, 4.4 km/s, 11 ps, 4.2%; branch 2 at q = (1/3, 1/7, 0), ×4, 37 cm⁻¹, 2.9 km/s, 20 ps, 3.4%; branch 2 at q = (0, 1/7, 1/3), ×4, 44 cm⁻¹, 2.9 km/s, 16 ps, 3.2%; branch 2 at q = (1/3, 0, 0), ×2, 25 cm⁻¹, 3.0 km/s, 30 ps, 3.1%. The modes nearest Γ also stand for the longer waves that the mesh misses, so their shares, and those of the lowest frequencies, depend on the mesh.", "It would be 5% higher without four-phonon scattering, 1% higher with one isotope of each element, and the same by relaxation times. Tunnelling between modes gives 15% of it, or 0.45 W/(m K), which is left out of the shares of the heat above. Our own correction for the longest sound waves, which phono3py's mesh samples poorly, gives 20% of the conductivity. In grains of 100 nm, whose walls scatter every phonon, it is 2.09 W/(m K), or 71% as much. That includes 0.45 W/(m K) of tunnelling, which was calculated again with the walls' scattering added to the modes' widths. Of the heat in those grains, tunnelling aside, half is carried below 54 cm⁻¹ and nine tenths below 211, and the lowest three branches carry 57%. With tunnelling, the conductivity within such a grain is 1.80 W/(m K) along a, 2.79 along b and 1.68 along c. Tunnelling isn't calculated again for the mean values without four-phonon scattering and with one isotope of each element, but is held at 0.45 W/(m K).", "By the fitted force constants, the lowest optical mode at Γ is 62 cm⁻¹, moving the atoms mostly along c, with 59% of its kinetic energy on Ba (38% on Ba2 and 22% on Ba1), 19% on Pt and 10% on O; and the lowest mode of the waves that double the cell, at q = (1/2, 0, 0), is 35 cm⁻¹, moving the atoms mostly along b, with 37% of its kinetic energy on Ba (20% on Ba1 and 18% on Ba2), 23% on Pt, 19% on Y (10% on Y2) and 15% on O. Under 40 cm⁻¹ the fit can be off by tens of cm⁻¹, and can hide a weak instability. A mode can be low because its atoms are heavy, so these shares needn't show which atom is held most loosely.", "A separate calculation of its harmonic spectrum, by frozen waves, found no imaginary mode at its own wavevectors.", "The remaining notes are on the crystal's structure and ground state.", "The magnetic order is undecided, since the lowest states are too close to rank with confidence.", "Without a U, the gap in r²SCAN of a compound with moments on an open d shell can be several times too narrow."]}, "run_times": {"this_property": ["Drawing of randomly displaced supercells: 17 s on 4 vCPUs (AMD EPYC).", "r²SCAN single point, 18 runs (1 k-point, spin-polarised): from 2.4 min (336 atoms) to 15 min (560 atoms) on 16 vCPUs, summing to 2.2 h.", "r²SCAN single point, 4 runs (spin-polarised): from 8.9 min (336 atoms, 2×2×2 k-mesh) to 18 min (560 atoms, 4 k-points) on 32 vCPUs (Intel Xeon), summing to 46 min.", "PBEsol+U single point, 4 runs (112 atoms, spin-polarised): from 74 s (8 k-points) to 3.1 min (40 k-points) on 16 vCPUs (Intel Xeon), summing to 8.4 min.", "PBEsol+U search for the lowest filling of the orbitals (112 atoms, 3 k-points, spin-polarised, light settings): 3.7 min on 16 vCPUs (Intel Xeon).", "PBEsol+U relaxation (112 atoms, 16 k-points, spin-polarised, 5 steps): 2.6 min on 16 vCPUs (Intel Xeon).", "PBEsol+U single point with band energies, 2 runs (112 atoms, 40 k-points, spin-polarised): 3.8 min (bands at 20 k-points) and 8.6 min (bands at 67 k-points) on 16 vCPUs (Intel Xeon).", "PBEsol+U DFPT permittivity and Born charges with their ground state (112 atoms, 40 k-points, further k-points of its own for the field's response, spin-polarised): 39 min on 16 vCPUs (Intel Xeon).", "phono3py and FourPhonon, phonon Boltzmann transport with three-phonon scattering and randomly sampled four-phonon processes, after a fit of force constants to given forces (56 atoms, 63 three-phonon q-points): 10 min on 16 vCPUs (Intel Xeon).", "Together these used 80 vCPU-hours."]}}